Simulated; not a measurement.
{"formula": "Cu3Au", "space_group": "Pm-3m", "property": "the elastic constants, and the bulk, shear and Young's moduli", "method": {"name": "small strains, starting from the crystal as relaxed in r²SCAN+D3", "program": "our DFT code", "run_in": "r²SCAN+D3", "as_run": ["Our DFT code strained the relaxed crystal, in r²SCAN+D3."], "in_general": "The cell is strained slightly along each independent direction, its atoms are relaxed, and the elastic constants are read from the stresses, in the ground state's own method and magnetic order. The moduli are Hill's means for a dense polycrystal at 0 K. They say how a perfect crystal gives at first, and nothing of when it yields or breaks. Our DFT code, VASP or ABINIT gives the forces and stresses, and our own scripts fit the constants to them. Outside our DFT code they also relax the atoms, and they correct VASP's stress for its cutoff.", "caveats": ["It also exists as a random alloy. This is the ordered form, which has the same cubic axes."]}, "notes": ["Our DFT code strained the relaxed crystal, in r²SCAN+D3."], "values": {"bulk_modulus_in_GPa": 173, "shear_modulus_in_GPa": 57, "Young's_modulus_in_GPa": 154}, "structure": {"cell": {"a": 3.707}, "sites": [["Cu", "3c", 0, 0.5, 0.5], ["Au", "1a", 0, 0, 0]], "relaxed_in": "r²SCAN+D3", "starting_structure": "a measured one from the Crystallography Open Database"}, "notes_on_the_results": {"notes": ["Elastic constants in GPa (atoms relaxed under strains of about 2%): C₁₁ = 217, C₁₂ = 152, C₄₄ = 82.9.", "A polycrystal, by Hill's mean: bulk modulus 173 GPa, shear modulus 57.1 GPa, Young's modulus 154 GPa, Poisson's ratio 0.35."]}, "run_times": {"this_calculation": ["Our DFT code, r²SCAN+D3 relaxation in a fixed cell for the elastic constants, 2 runs (4 atoms, 20×20×20 k-mesh, 1 step): 37 to 46 s each on 16 vCPUs (Intel Xeon)."]}}